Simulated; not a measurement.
{"formula": "Li2U3O7(PO4)2", "space_group": "I4_1/amd", "property": "orbital make-up of the electronic states", "method": {"name": "r²SCAN, with Löwdin's projections of the states", "program": "our DFT code", "known_error": "In our tests on 61 crystals, our DFT code and VASP agreed within 0.05 eV on a centre and 1 point on a share nine times in ten, but another choice of orbitals often changes a share by 10 to 60% of itself, and typically moves a centre by 0.1 eV, or by 0.3 for an early metal's d and 0.7 for a metal's p."}, "notes": ["Our DFT code projects the states on free atoms' orbitals, made orthogonal by Löwdin's method, and our own script averages over energy, so counts and shares are approximate.", "A shell's centre is the mean energy of the middle 80% of its filled states, over all its element's atoms, and its marks are the means around their 10% and 90% points. Its count includes its share of the bonds, so a formally empty shell has one too.", "What a shell has below the lowest energy that is counted, as in the 2s bands of N, O and F, is left out, so its count can be short.", "Energies are from the valence-band top, and states are counted down to −12 eV. A shell may have gaps between its marks, so its centre is a mean and needn't be a level. Weight in a distant band can pull a mark far out, and the centre too.", "In reality the 5f states of U are much changed by spin–orbit coupling and by correlation, which are left out, so their figures are only a rough guide.", "The shares of the highest filled and the lowest empty state are means over any states that are degenerate with them. Those within 0.3 eV can differ, since a flatter band nearby can outweigh that state.", "The rest of the states lies in shells that aren't named, such as most elements' outer s, or in no orbital, as between the atoms. Most metals' empty p shells aren't projected on, so their neighbours' counts and shares take in part of that weight.", "The d shell of U is wide enough to take in part of the neighbours' states, so its weight in the filled states can be too high.", "The remaining notes are on the crystal's structure and ground state.", "Where empty 5f levels set the gap, that in r²SCAN can be far narrower than a hybrid functional's, and we haven't tested it against measurement.", "With spin–orbit coupling a gap in r²SCAN is usually too narrow, so it needn't be nearer the real one than the gap without."], "caution": "The crystal's structure or ground state is in some doubt; see the notes after the results.", "structure": {"origin_choice": 2, "cell": {"a": 7.146, "c": 25.244}, "sites": [["Li", "8e", 0, 0.25, 0.0605], ["U", "4a", 0, 0.75, 0.125], ["U", "8e", 0, 0.25, 0.2913], ["P", "8e", 0, 0.25, 0.1634], ["O", "4b", 0, 0.25, 0.375], ["O", "8e", 0, 0.25, 0.8049], ["O", "16h", 0, 0.0016, 0.7116], ["O", "16h", 0, 0.0788, 0.1266], ["O", "16h", 0, 0.0823, 0.5481]], "relaxed_in": "r²SCAN", "starting_structure": "a measured one from the Crystallography Open Database"}, "values": {"filled_shells": {"U 6d": {"electrons_per_atom": 1.7, "centre_eV": -3.08, "lower_mark_eV": -5.4, "upper_mark_eV": -1.6}, "U 5f": {"electrons_per_atom": 2.6, "centre_eV": -1.54, "lower_mark_eV": -3.4, "upper_mark_eV": -0.2}, "P 3p": {"electrons_per_atom": 1.0, "centre_eV": -5.04, "lower_mark_eV": -5.7, "upper_mark_eV": -2.9}, "O 2p": {"electrons_per_atom": 4.7, "centre_eV": -2.39, "lower_mark_eV": -5.4, "upper_mark_eV": -0.5}}, "shares_within_0.3_eV_of_the_valence_band_top_percent": {"O 2p": 67, "U 5f": 24, "U 6d": 2, "the rest": 7}, "shares_within_0.3_eV_of_the_conduction_band_bottom_percent": {"U 5f": 96, "O 2p": 2, "the rest": 1}, "shares_of_the_highest_filled_state_percent": {"O 2p": 65, "U 5f": 25, "U 6d": 1, "the rest": 8}, "shares_of_the_lowest_empty_state_percent": {"U 5f": 100}}, "ground_state": {"method": "r²SCAN", "program": "our DFT code", "energy_above_hull_meV_per_atom": 0, "magnetic_order": "none"}, "notes_on_the_results": {"notes": ["The remaining notes are on the crystal's structure and ground state.", "The ground state's band edges weren't searched for again with spin–orbit coupling, so its gap with that may be too wide."]}, "run_times": {"this_property": ["Our DFT code, r²SCAN single point with density of states (44 atoms, 4×4×4 k-mesh, 8×8×8 k-mesh for the density of states): 94 s on 16 vCPUs (AMD EPYC)."]}}